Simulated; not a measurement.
{"formula": "SrCu2GaF8", "space_group": "P-1", "property": "electric field gradients and quadrupole couplings", "method": {"name": "r²SCAN+U (U = 3 eV on Cu)", "program": "dft", "known_error": "In our tests on 74 crystals, none a known magnet or with a U, 83 quadrupole couplings lay typically 10% from the measured ones, but small ones can be far off, and in four salts with nearly degenerate d orbitals Fe's Mössbauer splittings were mostly 1.6 to 3 times too large."}, "notes": ["The gradients are for atoms at rest. Vzz is the tensor's principal value of largest size. A coupling is the size of eQVzz/h, for the isotope's tabulated quadrupole moment Q (Stone, IAEA, INDC(NDS)-0833, 2021). A site's number counts its element's sites in the structure's order.", "The gradients are those of the magnetic state, whose order, uneven filling of the orbitals or slight distortion can give a site a gradient or an asymmetry that the structure's symmetry forbids. Where it makes a site's atoms differ, the largest is given. An NQR line leaves out the hyperfine field of that order, which would split it.", "The remaining notes are on the crystal's structure and ground state.", "r²SCAN+U can choose the wrong magnetic order, or give one to a crystal that really has none."], "caution": "Some of these results are doubtful; see the notes after them.", "values": {"sites": {"Sr": {"Vzz_1e21_V_per_m2": 9.69, "asymmetry": 0.56, "isotope": "87Sr", "quadrupole_coupling_size_MHz": 71.4, "highest_NQR_line_MHz": 11.6}, "Cu": {"Vzz_1e21_V_per_m2": 5.67, "asymmetry": 0.83, "Vzz_axis": "towards a neighbouring F", "isotope": "63Cu", "quadrupole_coupling_size_MHz": 30.2, "highest_NQR_line_MHz": 16.7}, "Ga": {"Vzz_1e21_V_per_m2": -2.43, "asymmetry": 0.95, "isotope": "69Ga", "quadrupole_coupling_size_MHz": 10.0, "highest_NQR_line_MHz": 5.71}, "F1": {"Vzz_1e21_V_per_m2": 9.13, "asymmetry": 0.46}, "F2": {"Vzz_1e21_V_per_m2": 11.0, "asymmetry": 0.37}, "F3": {"Vzz_1e21_V_per_m2": 11.9, "asymmetry": 0.57}, "F4": {"Vzz_1e21_V_per_m2": 6.83, "asymmetry": 0.25}}}, "structure": {"cell": {"a": 4.659, "b": 5.006, "c": 6.959, "alpha": 81.23, "beta": 86.11, "gamma": 86.48}, "sites": [["Sr", "1a", 0, 0, 0], ["Cu", "2i", 0.4676, 0.4765, 0.2556], ["Ga", "1b", 0, 0, 0.5], ["F", "2i", 0.156, 0.7718, 0.7187], ["F", "2i", 0.1801, 0.793, 0.3137], ["F", "2i", 0.3052, 0.2348, 0.4781], ["F", "2i", 0.4008, 0.28, 0.9752]], "relaxed_in": "r²SCAN+U (U = 3 eV on Cu)", "starting_structure": "a calculated one from the Alexandria database"}, "ground_state": {"method": "r²SCAN+U", "program": "dft", "energy_above_hull_meV_per_atom": 111, "magnetic_order": "ferromagnetic", "kind_of_order_is_decided_in_this_method": false}, "notes_on_the_results": {"notes": ["By Löwdin's projections, Cu's d orbitals hold 9.53 electrons, and dxy + dx²−y² − (dxz + dyz)/2 − dz² is +0.35, with z along the axis of Vzz. These counts move charge from anions to cations, so they compare only between sites with like neighbours, and to about 0.03 electron. A positive imbalance makes Vzz more positive, but uneven p orbitals, which aren't counted, often outweigh it.", "At Sr, Ga, F1, F2, F3 and F4, a coarser mesh of k-points may change the gradient by up to a quarter, or by 0.04 × 10²¹ V/m² where it is small.", "Where the asymmetry is near 1, Vzz's sign and axis say little.", "The remaining notes are on the crystal's structure and ground state.", "The lowest calculated mixture of competing phases rests on the fitted energy of Cu, with which that metal's compounds are usually off by 0.1 eV for each of its atoms, and seldom by over 0.3. Alloys and other metal-rich compounds of Cu are left out in r²SCAN+U, and one of them might lower the mixture.", "The magnetic order is undecided, since the lowest states are too close to rank with confidence.", "The electrons with a U may settle in several states, and this is the lowest that a search found in this cell.", "The ground state's Fermi level lies about 0.2 eV above a gap of about 1.9 eV, with 1 electron between them for every 12 atoms, and about 0.2 eV below a gap of about 1.5 eV, with 1 hole between them for every 12 atoms.", "The crystal comes out as a metal with its U, which suits insulators: a U favours moments, and an order of charges or orbitals that would open a gap can be missed."]}, "run_times": {"this_property": ["r²SCAN+U single point with electric field gradients, 2 runs (12 atoms, spin-polarised): 90 s (594 k-points) and 3.3 min (1,232 k-points) on 16 vCPUs (AMD EPYC).", "r²SCAN+U single point (12 atoms, 720 k-points, spin-polarised): 1.9 min on 16 vCPUs (AMD EPYC).", "Together these used 1.8 vCPU-hours."]}}